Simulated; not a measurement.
{"material": "amorphous SiO₂/largely crystalline HfO₂ with an oxide layer of 75% La and 25% Al", "family": "dipole layers between amorphous silica and largely crystalline hafnia", "design": {"dopant": "La", "codopant": "Al", "share": 25}, "added_cations_1e14_per_cm2": {"Al": 1.81, "La": 5.44}, "method": "Learned potentials made this structure. NEP89 quenched the two films, and PET-MAD relaxed them, and then, with every mass set to 25 u, melted the middle of the stack at 5000 K, held it at 3200 K for 4.5 ps, cooled it to 1400 K in 9 ps and then to 100 K, and relaxed it. r²SCAN at 500 eV (PAW, Γ point, dipole correction) then relaxed it for up to 12 steps, towards 0.12 eV/Å. Atoms tagged 0 stayed where the potentials put them, and those tagged 2 moved as one body. The undoped stacks' and crystalline oxides' values were calculated beforehand in the DFT code, with the same PAW files. A threshold shift is the vacuum step of a blank, which is the same stack with a layer of HfO₂, less this stack's.", "check_against_measurements": "This method missed its check: for six elements, differences between mean shifts were 0.32 V off, where 0.25 was allowed and predicting no change gives 0.44. That supports a large change's direction, and not its size. The other quantities are unchecked. Measured with Al alone, in other stacks: +40 mV for each 10¹⁴/cm² (Suarez-Segovia et al., IEEE Electron Device Letters), and +0.12 V for 0.56 nm of its oxide (Zheng et al., IEEE Transactions on Electron Devices, 2022).", "limits": "There is no silicon channel, gate metal or fixed charge, and the layer was put at the interface by hand. The potentials have no explicit long-range electrostatics. PET-MAD's energies favour large dipoles more than r²SCAN's do, so it probably exaggerates differences between layers. The slab's free faces can set its gap. The melt's height is fixed by an assumed volume for each oxide, which the added thickness mostly repeats.", "note": "This is one small glass. Its step scatters from glass to glass by 0.6 to 1.2 V, depending on the layer, so only the mean of many is a prediction. A state's shares are as the DFT code divides it among the atoms, and another division would give other shares.", "zero_of_the_shifts": "The blank only adds HfO₂ to HfO₂, which should shift nothing, yet its vacuum step lies 0.26 ± 0.05 V from that of the stack with no layer, for an unknown cause. So the zero of these shifts is unsure by about that much, and those from the blank were mostly more negative than the measured ones.", "threshold_shift_of_all_cells_V": {"mean": -0.486, "standard_error": 0.073, "cells": 128, "mean_from_the_stack_with_no_layer": -0.221}, "r2SCAN": {"vacuum_step_hafnia_less_silica_eV": -0.735, "slab_gap_eV": 4.204, "highest_filled_state_shares": {"Si": 0.01, "O": 0.93, "Hf": 0.02, "La": 0.03, "Al": 0.0}, "lowest_empty_state_shares": {"Si": 0.07, "O": 0.31, "Hf": 0.01, "La": 0.61, "Al": 0.0}, "threshold_shift_V": -1.198, "largest_force_left_eV_per_angstrom": 0.075, "dopants": {"Al": {"effective_coordination_number": 3.97, "oxygen_bond_angstrom": 1.758, "share_of_its_oxygens_on_Si": 0.12, "share_of_its_oxygens_on_Hf": 0.88}, "La": {"effective_coordination_number": 4.75, "oxygen_bond_angstrom": 2.398, "share_of_its_oxygens_on_Si": 0.48, "share_of_its_oxygens_on_Hf": 0.63}}, "Si_O_Si_bridges": 40, "oxygens_on_one_Si": 16, "O_O_bonds": 0}, "structure_from_the_learned_potentials": {"cell_angstrom": [10.5, 10.5, 29.0], "elements": "Si O O O O Si Si O O O Si O Si O O Si Si O Si Si O O O O O O O Si O O Si O O O O O O O Si O Si Si O O Si O Si O O O O Si O O O O Si O O O Si O O Si O O Si O O Si Si Si O Hf Hf O O O O O O O O Hf O Hf O O O O O Hf O Hf O Hf O O O O O Hf Hf O O Hf Hf O O O O O Hf Hf O O O O Hf Hf O O O O Hf Hf O O O O Hf Hf O O Hf Hf O Hf Hf O O O Hf O La Al O O Al O La O O O La O La O O O O O La La", "tags": "00000101101101110010101010110010110000110110010101101101111000011010010022122212111111222121212112212111221211122211112212211211122222211221221111111111111111111111", "positions_angstrom": [[2.89, 8.423, 5.677], [7.888, 6.806, 6.025], [8.286, 2.009, 7.003], [9.665, 8.575, 5.529], [4.387, 8.602, 5.101], [6.871, 3.912, 12.118], [6.776, 9.222, 8.558], [3.801, 2.882, 10.075], [0.909, 6.651, 11.371], [8.072, 8.752, 7.694], [0.205, 0.047, 12.562], [7.949, 4.54, 13.174], [1.938, 3.24, 6.744], [7.14, 0.088, 9.451], [3.411, 4.445, 18.499], [7.463, 4.893, 9.144], [1.843, 8.073, 8.218], [3.144, 2.26, 6.264], [0.011, 7.377, 12.517], [1.388, 6.0, 6.219], [0.126, 9.525, 18.227], [4.971, 0.527, 5.512], [3.647, 6.731, 11.784], [1.742, 9.541, 5.32], [6.732, 6.247, 9.528], [8.966, 5.626, 8.213], [8.967, 7.206, 12.144], [5.297, 0.508, 17.31], [0.643, 9.047, 7.677], [0.4, 2.81, 6.44], [0.916, 1.28, 9.74], [2.182, 4.626, 5.981], [3.777, 5.81, 14.277], [7.596, 4.158, 10.656], [7.006, 9.18, 5.266], [5.868, 2.868, 5.956], [1.496, 6.551, 7.75], [10.315, 5.756, 5.921], [2.369, 6.687, 10.743], [5.944, 8.644, 9.885], [8.16, 8.385, 6.1], [8.758, 4.643, 14.591], [1.492, 0.685, 13.33], [10.125, 0.452, 6.049], [8.85, 5.644, 6.59], [2.448, 0.865, 9.145], [0.329, 9.528, 6.139], [2.359, 7.976, 9.746], [4.987, 1.571, 8.015], [1.239, 2.724, 10.548], [5.592, 5.054, 12.263], [9.874, 1.693, 7.021], [0.428, 0.306, 10.908], [4.7, 0.536, 10.494], [2.157, 7.042, 5.241], [6.47, 9.801, 12.14], [6.089, 10.169, 10.652], [2.561, 5.243, 10.052], [9.27, 0.542, 13.068], [5.635, 9.435, 7.431], [4.702, 1.822, 6.423], [6.578, 3.609, 8.317], [3.113, 8.473, 7.294], [4.05, 5.427, 12.738], [2.971, 4.207, 12.604], [1.97, 3.516, 8.329], [2.374, 3.687, 9.847], [10.328, 1.296, 8.506], [8.047, 4.34, 6.126], [3.991, 1.432, 9.306], [7.188, 3.207, 6.848], [5.518, 9.542, 5.818], [3.46, 2.054, 22.071], [10.46, 0.584, 23.464], [0.243, 2.748, 16.321], [6.956, 2.054, 22.075], [5.205, 4.541, 23.841], [5.211, 6.982, 23.892], [8.364, 0.598, 19.743], [5.212, 9.791, 23.837], [1.516, 2.129, 17.662], [7.006, 3.546, 18.538], [8.864, 8.509, 20.281], [3.484, 9.269, 19.534], [1.637, 8.616, 20.252], [7.742, 7.491, 16.646], [10.457, 4.582, 21.884], [10.454, 7.305, 22.078], [10.465, 9.833, 21.88], [1.964, 2.913, 15.099], [1.712, 9.788, 23.835], [3.332, 5.778, 19.862], [3.457, 4.582, 21.885], [10.38, 4.4, 19.73], [10.458, 2.056, 22.078], [6.998, 2.082, 19.841], [9.021, 5.9, 19.837], [3.458, 7.303, 22.081], [8.706, 4.541, 23.839], [7.32, 5.593, 17.351], [6.962, 7.301, 22.072], [3.289, 2.497, 18.949], [7.017, 5.677, 19.42], [1.189, 5.96, 19.77], [1.712, 1.73, 23.887], [3.461, 0.584, 23.462], [0.396, 7.343, 15.782], [8.704, 6.986, 23.899], [2.727, 0.598, 19.481], [9.751, 3.851, 17.749], [8.845, 3.108, 20.318], [3.464, 9.828, 21.88], [6.958, 5.835, 23.468], [8.706, 3.171, 22.366], [5.255, 5.867, 20.196], [3.385, 7.392, 18.656], [4.175, 0.722, 14.336], [9.892, 0.998, 16.245], [6.957, 0.586, 23.466], [8.708, 8.421, 22.363], [4.222, 1.744, 17.298], [1.706, 4.538, 23.84], [8.712, 9.794, 23.832], [5.269, 8.845, 20.272], [1.793, 4.773, 14.403], [1.707, 8.419, 22.363], [10.016, 6.998, 17.56], [6.905, 7.51, 18.656], [1.729, 5.743, 16.08], [5.206, 1.734, 23.894], [5.207, 3.173, 22.366], [5.211, 8.419, 22.365], [1.702, 6.98, 23.893], [6.959, 9.831, 21.883], [10.453, 5.834, 23.469], [7.18, 9.367, 19.51], [1.522, 3.104, 20.2], [1.709, 3.172, 22.364], [3.455, 5.833, 23.471], [1.976, 8.544, 15.843], [8.706, 1.734, 23.893], [6.959, 4.579, 21.884], [10.45, 7.621, 19.384], [8.773, 6.123, 15.22], [3.975, 7.246, 16.378], [9.477, 9.925, 16.93], [4.272, 9.683, 17.439], [0.605, 6.572, 13.83], [8.032, 4.027, 17.22], [5.059, 2.69, 20.236], [6.864, 7.188, 11.634], [0.402, 8.922, 12.695], [6.29, 2.486, 12.513], [7.934, 9.409, 17.585], [7.194, 0.771, 14.039], [8.113, 3.469, 15.57], [0.29, 0.695, 19.834], [6.097, 7.701, 15.674], [6.02, 0.556, 18.791], [9.376, 8.714, 15.626], [10.302, 4.079, 14.538], [6.342, 0.594, 16.114], [2.515, 0.395, 15.801], [3.442, 1.766, 12.679]]}, "structure_after_r2SCAN": {"cell_angstrom": [10.5, 10.5, 29.0], "elements": "Si O O O O Si Si O O O Si O Si O O Si Si O Si Si O O O O O O O Si O O Si O O O O O O O Si O Si Si O O Si O Si O O O O Si O O O O Si O O O Si O O Si O O Si O O Si Si Si O Hf Hf O O O O O O O O Hf O Hf O O O O O Hf O Hf O Hf O O O O O Hf Hf O O Hf Hf O O O O O Hf Hf O O O O Hf Hf O O O O Hf Hf O O O O Hf Hf O O Hf Hf O Hf Hf O O O Hf O La Al O O Al O La O O O La O La O O O O O La La", "tags": "00000101101101110010101010110010110000110110010101101101111000011010010022122212111111222121212112212111221211122211112212211211122222211221221111111111111111111111", "positions_angstrom": [[2.89, 8.423, 5.677], [7.888, 6.806, 6.025], [8.286, 2.009, 7.003], [9.665, 8.575, 5.529], [4.387, 8.602, 5.101], [6.939, 3.882, 12.009], [6.776, 9.222, 8.558], [3.832, 2.857, 10.057], [0.954, 6.544, 11.252], [8.072, 8.752, 7.694], [0.295, -0.053, 12.493], [8.028, 4.509, 13.046], [1.938, 3.24, 6.744], [7.136, 0.088, 9.441], [3.529, 4.316, 18.317], [7.498, 4.893, 9.122], [1.843, 8.073, 8.218], [3.144, 2.26, 6.264], [0.107, 7.289, 12.424], [1.388, 6.0, 6.219], [0.249, 9.388, 18.012], [4.971, 0.527, 5.512], [3.7, 6.727, 11.729], [1.742, 9.541, 5.32], [6.761, 6.23, 9.55], [8.966, 5.626, 8.213], [9.048, 7.142, 12.122], [5.428, 0.413, 17.147], [0.643, 9.047, 7.677], [0.4, 2.81, 6.44], [0.946, 1.287, 9.718], [2.182, 4.626, 5.981], [3.897, 5.718, 14.168], [7.701, 4.1, 10.573], [7.006, 9.18, 5.266], [5.868, 2.868, 5.956], [1.496, 6.551, 7.75], [10.315, 5.756, 5.921], [2.435, 6.662, 10.674], [5.956, 8.628, 9.877], [8.16, 8.385, 6.1], [8.888, 4.528, 14.424], [1.565, 0.561, 13.297], [10.125, 0.452, 6.049], [8.85, 5.644, 6.59], [2.462, 0.862, 9.1], [0.329, 9.528, 6.139], [2.387, 7.991, 9.732], [4.987, 1.571, 8.015], [1.274, 2.725, 10.532], [5.671, 5.032, 12.145], [9.874, 1.693, 7.021], [0.503, 0.273, 10.861], [4.7, 0.495, 10.477], [2.157, 7.042, 5.241], [6.501, 9.779, 12.12], [6.097, 10.148, 10.643], [2.696, 5.247, 9.952], [9.354, 0.425, 12.986], [5.635, 9.435, 7.431], [4.702, 1.822, 6.423], [6.578, 3.609, 8.317], [3.113, 8.473, 7.294], [4.13, 5.389, 12.614], [3.04, 4.188, 12.441], [1.97, 3.516, 8.329], [2.422, 3.687, 9.84], [10.328, 1.296, 8.506], [8.047, 4.34, 6.126], [4.001, 1.412, 9.3], [7.188, 3.207, 6.848], [5.518, 9.542, 5.818], [3.581, 1.912, 21.861], [10.58, 0.442, 23.254], [0.351, 2.628, 16.118], [7.076, 1.912, 21.866], [5.326, 4.4, 23.631], [5.332, 6.841, 23.682], [8.483, 0.457, 19.508], [5.332, 9.649, 23.627], [1.625, 2.025, 17.454], [7.139, 3.401, 18.349], [8.973, 8.374, 20.078], [3.607, 9.139, 19.345], [1.764, 8.477, 20.05], [7.891, 7.344, 16.45], [10.578, 4.44, 21.674], [10.575, 7.163, 21.869], [10.586, 9.691, 21.67], [2.097, 2.815, 14.897], [1.833, 9.646, 23.625], [3.45, 5.65, 19.672], [3.578, 4.441, 21.676], [10.494, 4.271, 19.516], [10.579, 1.915, 21.868], [7.132, 1.939, 19.647], [9.13, 5.752, 19.659], [3.579, 7.161, 21.871], [8.827, 4.4, 23.63], [7.388, 5.446, 17.137], [7.083, 7.159, 21.863], [3.416, 2.379, 18.796], [7.13, 5.53, 19.218], [1.308, 5.821, 19.574], [1.833, 1.588, 23.678], [3.582, 0.442, 23.252], [0.565, 7.236, 15.675], [8.825, 6.844, 23.689], [2.824, 0.452, 19.223], [9.853, 3.728, 17.536], [8.983, 2.957, 20.107], [3.585, 9.686, 21.671], [7.079, 5.693, 23.258], [8.827, 3.03, 22.156], [5.376, 5.723, 20.003], [3.521, 7.267, 18.47], [4.278, 0.629, 14.278], [10.031, 0.865, 16.058], [7.078, 0.444, 23.257], [8.828, 8.28, 22.154], [4.34, 1.632, 17.142], [1.826, 4.396, 23.63], [8.833, 9.652, 23.622], [5.389, 8.698, 20.071], [1.9, 4.685, 14.266], [1.828, 8.277, 22.154], [10.112, 6.858, 17.409], [7.016, 7.362, 18.447], [1.823, 5.602, 15.96], [5.327, 1.593, 23.684], [5.328, 3.032, 22.156], [5.332, 8.278, 22.155], [1.823, 6.838, 23.684], [7.079, 9.689, 21.673], [10.574, 5.692, 23.259], [7.292, 9.214, 19.298], [1.639, 2.96, 19.99], [1.83, 3.03, 22.154], [3.576, 5.691, 23.261], [2.16, 8.404, 15.726], [8.827, 1.592, 23.683], [7.08, 4.437, 21.675], [10.567, 7.488, 19.216], [8.938, 5.977, 15.099], [4.167, 7.15, 16.211], [9.585, 9.798, 16.731], [4.434, 9.566, 17.233], [0.74, 6.491, 13.717], [8.13, 3.895, 17.015], [5.179, 2.554, 20.03], [6.944, 7.203, 11.652], [0.524, 8.828, 12.559], [6.344, 2.466, 12.41], [8.052, 9.266, 17.381], [7.307, 0.806, 13.946], [8.231, 3.327, 15.366], [0.386, 0.57, 19.621], [6.279, 7.579, 15.42], [6.117, 0.413, 18.641], [9.525, 8.566, 15.449], [10.42, 3.952, 14.321], [6.537, 0.568, 16.023], [2.598, 0.258, 15.757], [3.478, 1.716, 12.695]]}, "run_times": ["melt and quench of 2 cells with the learned potential PET-MAD, 64 runs (164 atoms): 2,437 to 4,564 s each on 4 vCPUs (AMD EPYC, Intel Xeon).", "r²SCAN relaxation, 128 runs (164 atoms): 139 to 1,220 s each on 16 vCPUs (AMD EPYC, Intel Xeon).", "HSE06 single point, 4 runs (164 atoms): 522 to 1,167 s each on 16 vCPUs (AMD EPYC, Intel Xeon)."]}